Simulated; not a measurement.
{"formula": "Ti2AlC", "space_group": "P6_3/mmc", "property": "relaxed structure and ground state", "method": {"name": "optB88-vdW", "program": "VASP 6.6.1", "in_general": "The crystal is relaxed with density functional theory in VASP, a plane-wave PAW code, using optB88-vdW, a nonlocal van der Waals functional, with spin. DFT starts from a learned potential's guess (PET-MAD or PET-OMat) where that lies near the starting structure, and from the starting structure too where the guess goes far. A few collinear magnetic orders are tried wherever a moment survives, and the relaxation keeps the starting symmetry unless such an order lowers it. All this is at 0 K, for perfectly ordered crystals, without zero-point energy, spin–orbit coupling or a Hubbard U. VASP gives the energies, forces and stresses, and our own optimiser moves the atoms and the cell, with the stress corrected for the finite cutoff."}, "values": {"volume_Å3_per_atom": 13.94, "density_g_per_cm3": 4.01, "formation_energy_eV_per_atom": -0.761, "band_gap_eV": 0.0, "magnetic_order": "none"}, "structure": {"cell": {"a": 3.068, "c": 13.678}, "sites": [["Ti", "4f", "1/3", "2/3", 0.5838], ["Al", "2c", "1/3", "2/3", 0.25], ["C", "2a", 0, 0, 0]], "relaxed_in": "optB88-vdW", "starting_structure": "a calculated one from the Materials Project", "before_relaxation": {"space_group": "P6_3/mmc", "cell": {"a": 3.057, "c": 13.686}, "sites": [["Ti", "4f", "1/3", "2/3", 0.584], ["Al", "2c", "1/3", "2/3", 0.25], ["C", "2a", 0, 0, 0]]}}, "notes_on_the_results": {"notes": ["Relaxed Ti₂AlC: space group P6_3/mmc, 8 atoms in the primitive cell, 13.94 Å³ per atom, 4.01 g/cm³", "Neighbours: Ti has 3 C at 2.11 Å, 3 Al at 2.88 Å and 9 Ti (3 at 2.90 and 6 at 3.07 Å). Al has 6 Ti at 2.88 Å and 6 Al at 3.07 Å [anticuboctahedron]. C has 6 Ti at 2.11 Å [CTi₆ octahedron, angles 87 to 93°].", "Formation energy: −0.761 eV per atom, from hcp Ti (space group P6_3/mmc), fcc Al (space group Fm-3m) and graphite (space group P6_3/mmc).", "Magnetism: no moments. No lower state came from starting with parallel spins.", "Band gap (optB88-vdW): none, so it is a metal. The density of states at the Fermi level, averaged over about 0.1 eV, is 0.35 per eV per atom."]}, "run_times": {"this_calculation": ["VASP, optB88-vdW single point, 4 runs (8 atoms): from 36 s (300 k-points, light settings) to 57 s (507 k-points) on 16 vCPUs (Intel Xeon), summing to 3.2 min.", "The learned potential PET-OMat, finite-difference Hessian to precondition DFT's relaxation (8 atoms): 18 s on 4 vCPUs (AMD EPYC).", "VASP, optB88-vdW relaxation (8 atoms, 300 k-points, 3 steps): 2.1 min on 16 vCPUs (Intel Xeon).", "VASP, optB88-vdW single point with band energies (8 atoms, 507 k-points, bands at 114 k-points): 96 s on 16 vCPUs (AMD EPYC).", "Together these used 1.9 vCPU-hours."]}}